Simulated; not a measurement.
{"formula": "Mn2TiSi", "space_group": "P4/mmm", "property": "electric field gradients and quadrupole couplings", "method": {"name": "r²SCAN", "program": "dft", "known_error": "In our tests on 74 crystals, none a known magnet or with a U, 83 quadrupole couplings lay typically 10% from the measured ones, but small ones can be far off, and in four salts with nearly degenerate d orbitals Fe's Mössbauer splittings were mostly 1.6 to 3 times too large."}, "notes": ["The gradients are for atoms at rest. Vzz is the tensor's principal value of largest size. A coupling is the size of eQVzz/h, for the isotope's tabulated quadrupole moment Q (Stone, IAEA, INDC(NDS)-0833, 2021).", "The gradients are those of the magnetic state, whose order, uneven filling of the orbitals or slight distortion can give a site a gradient or an asymmetry that the structure's symmetry forbids. Where it makes a site's atoms differ, the largest is given. An NQR line leaves out the hyperfine field of that order, which would split it.", "The remaining notes are on the crystal's structure and ground state.", "r²SCAN can give a metal moments that are too large, or that the real one lacks, and can choose the wrong order."], "caution": "Some of these results are doubtful; see the notes after them.", "structure": {"cell": {"a": 3.913, "c": 3.292}, "sites": [["Mn", "2e", 0, 0.5, 0.5], ["Ti", "1a", 0, 0, 0], ["Si", "1c", 0.5, 0.5, 0]], "relaxed_in": "r²SCAN", "starting_structure": "a calculated one from the Open Quantum Materials Database"}, "values": {"sites": {"Mn": {"Vzz_1e21_V_per_m2": -4.36, "asymmetry": 0.08, "Vzz_axis": "at right angles to c", "isotope": "55Mn", "quadrupole_coupling_size_MHz": 34.8, "highest_NQR_line_MHz": 10.4}, "Ti": {"Vzz_1e21_V_per_m2": -2.66, "asymmetry": 0.0, "isotope": "49Ti", "quadrupole_coupling_size_MHz": 15.9, "highest_NQR_line_MHz": 3.4}, "Si": {"Vzz_1e21_V_per_m2": 1.74, "asymmetry": 0.0}}}, "ground_state": {"method": "r²SCAN", "program": "dft", "energy_above_hull_meV_per_atom": 121, "magnetic_order": "ferrimagnetic"}, "notes_on_the_results": {"notes": ["Among the atoms of Mn, Vzz lies along 2 different directions.", "By Löwdin's projections, Mn's d orbitals hold 5.94 electrons, and dxy + dx²−y² − (dxz + dyz)/2 − dz² is −0.15, with z along the axis of Vzz. These counts move charge from anions to cations, so they compare only between sites with like neighbours, and to about 0.03 electron. A positive imbalance makes Vzz more positive, but uneven p orbitals, which aren't counted, often outweigh it.", "At Ti and Si, a coarser mesh of k-points may change the gradient by up to a quarter, or by 0.04 × 10²¹ V/m² where it is small.", "The remaining notes are on the crystal's structure and ground state.", "Another structure of this formula, one from the Materials Project in space group Fm-3m, lies 31 meV per atom below the crystal."]}, "run_times": {"this_property": ["r²SCAN single point with electric field gradients, 2 runs (4 atoms, spin-polarised): 31 s (7,650 k-points) and 43 s (19,200 k-points) on 16 vCPUs (AMD EPYC).", "r²SCAN single point (4 atoms, 4,032 k-points, spin-polarised): 71 s on 4 vCPUs (AMD EPYC).", "Together these used 24 vCPU-minutes."]}}